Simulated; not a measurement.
{"formula": "Hf2Be17", "space_group": "R-3m", "property": "Bader charges", "method": {"name": "r²SCAN, with Bader's analysis of the density", "program": "our DFT code", "known_error": "In our tests on over 100 crystals, our DFT code's and VASP's mean charges of an element differed by 0.01 e in the median, and by about 0.3 e at most, in perchlorates, where our DFT code's match a calculation with all the electrons."}, "notes": ["A Bader charge is not an oxidation state: in a salt it's usually smaller, and in an alloy it also counts how the atoms share the space.", "Our own script averages the atoms' charges, and gives any maximum of the density on a bond between two like atoms of a non-metal or metalloid to those atoms.", "Electrons between the atoms, as in an electride, count as an atom's unless the density has a maximum there.", "The values leave out spin–orbit coupling."], "caution": "Some of these results are doubtful; see the notes after them.", "values": {"mean_charges_e": {"Hf": 1.38, "Be": null}, "mean_basin_volumes_Å3": {"Hf": 14.1, "Be": 4.8}, "electrons_outside_the_atoms_per_formula_unit": null}, "structure": {"cell": {"a": 7.466, "c": 10.897}, "sites": [["Hf", "6c", 0, 0, 0.3378], ["Be", "6c", 0, 0, 0.0969], ["Be", "9d", 0.5, 0, 0.5], ["Be", "18f", 0.2886, 0, 0], ["Be", "18h", 0.1656, 0.8344, 0.4906]], "relaxed_in": "r²SCAN", "starting_structure": "a calculated one from the Materials Project"}, "ground_state": {"method": "r²SCAN", "program": "our DFT code", "energy_above_hull_meV_per_atom": 0, "magnetic_order": "none"}, "notes_on_the_results": {"notes": ["The density has maxima away from the nuclei, whose 17.45 electrons per formula unit belong to no atom.", "Some are so faint that a small change of the density could remove them. Be has +0.86 e with them and about −0.16 without, so its charge is not settled.", "The basins leave out 38% of the cell, where the density is under 0.001 electrons per bohr³ or belongs to no atom."]}, "run_times": {"this_property": ["Our DFT code, r²SCAN single point with Bader charges (19 atoms, 9×9×9 k-mesh): 2.6 min on 16 vCPUs (AMD EPYC)."]}}